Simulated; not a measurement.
{"formula": "Zr6PtSn", "space_group": "Pm-3", "property": "plasma frequency and Fermi velocity", "method": {"name": "r²SCAN", "program": "The DFT code and BoltzTraP2 26.3.1", "known_error": "In our tests on 28 metals, its plasma frequencies missed the measured ones by 13% in the median and were mostly too high, most of all in the magnets Fe and FeSn, at 1.7 and 2.6 times the measured."}, "notes": ["BoltzTraP2 interpolated the bands from 498 irreducible k-points. The sums over the Fermi surface are at 300 K, without spin–orbit coupling. The plasma frequency is Drude's, unscreened. All electrons are taken to have one mean free path λ, which isn't calculated. Correlations that make electrons heavier are left out."], "values": {"plasma_frequency_eV": 3.08, "rms_fermi_velocity_1e5_m_per_s": 2.6, "resistivity_times_mean_free_path_1e-16_ohm_m2": 15.0}, "structure": {"cell": {"a": 5.527}, "sites": [["Zr", "6f", 0.2418, 0, 0.5], ["Pt", "1a", 0, 0, 0], ["Sn", "1b", 0.5, 0.5, 0.5]], "relaxed_in": "r²SCAN", "starting_structure": "a calculated one from the Alexandria database"}, "ground_state": {"method": "r²SCAN", "program": "dft", "energy_above_hull_meV_per_atom": 22, "magnetic_order": "none"}, "notes_on_the_results": {"notes": ["On their own k-mesh, these sums have 1.13 states per eV and atom at the Fermi level."]}, "run_times": {"this_property": ["r²SCAN single point with band energies, 2 runs (8 atoms, 250 k-points): 11 s (bands at 35 k-points) and 15 s (bands at 88 k-points) on 4 vCPUs (AMD EPYC).", "r²SCAN single point with band energies, 5 runs (8 atoms, 250 k-points): from 12 s (bands at 195 k-points) to 15 s (bands at 498 k-points) on 16 vCPUs (AMD EPYC), summing to 69 s.", "BoltzTraP2, band interpolation and Boltzmann transport, 4 runs (8 atoms, 9 bands): from 3 s (35 irreducible k-points) to 6 s (498 irreducible k-points) on 4 vCPUs (AMD EPYC), summing to 17 s.", "Together these used 21 vCPU-minutes."]}}